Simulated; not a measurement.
{"formula": "MnCl3", "space_group": "P-1", "property": "refractive index and optical absorption", "method": {"name": "r²SCAN+U+rVV10 by independent particles, moved to HSE06's gap, without excitons, local fields, phonons or spin–orbit coupling", "program": "dft", "known_error": "We have no test on magnets, and in our tests on 54 other crystals with direct gaps over 1.2 eV, it missed the refractive index measured below the gap by 3% on average."}, "notes": ["In a magnet one shift for all transitions is crude, and those within an ion's own shell, which colour many such crystals, are missing. Local fields would lower the index and the absorption most for light polarised perpendicular to its layers. In our tests on four layered semiconductors, that index less the one within the layers was 0.2 to 0.6 too high, so a large birefringence may be half the real one, and a small one many times too small or of the wrong sign.", "The onsets share the error of HSE06's gap. In our tests on 44 magnetic insulators of 3d metals, HSE06 missed the measured gap, mostly an edge of absorption, by 0.7 eV on average, and was usually too wide.", "Coordinates of k are in the reciprocal axes of the conventional cell.", "The remaining notes are on the crystal's structure and ground state.", "In our tests on five chlorides and bromides, the gap in r²SCAN with a U was up to 1.5 eV too narrow.", "r²SCAN+U+rVV10 can choose the wrong magnetic order, or give one to a crystal that really has none."], "values": {"refractive_index_at_long_wavelengths": 2.1, "electronic_permittivity": 4.42, "refractive_index_at_589_nm": 2.36, "refractive_index_at_589_nm_by_polarisation": {"at 65° from b": 1.89, "at 24° from c": 2.48, "at 29° from b": 2.65}, "birefringence_at_long_wavelengths": 0.487, "birefringence_at_589_nm": 0.768, "abbe_number": null, "onset_of_direct_absorption_at_1_per_μm_eV": 2.24, "onset_above_band_gap_eV": 0.04, "onset_of_direct_absorption_at_10_per_μm_eV": 2.73, "direct_absorption_at_589_nm_per_μm": 0, "efficiency_of_an_ideal_solar_cell_0.5_μm_thick_by_direct_absorption_percent": 14.7}, "structure": {"cell": {"a": 5.972, "b": 5.977, "c": 6.622, "alpha": 63.67, "beta": 90.56, "gamma": 64.46}, "sites": [["Mn", "2i", 0.1699, 0.1713, 0.499], ["Cl", "2i", 0.0579, 0.0212, 0.2622], ["Cl", "2i", 0.2417, 0.3264, 0.7363], ["Cl", "2i", 0.4072, 0.3204, 0.2628]], "relaxed_in": "r²SCAN+U+rVV10 (U = 1.7 eV on Mn)", "starting_structure": "a calculated one from the Open Quantum Materials Database"}, "ground_state": {"method": "r²SCAN+U+rVV10", "program": "dft", "energy_above_hull_meV_per_atom": 0, "magnetic_order": "antiferromagnetic"}, "notes_on_the_results": {"notes": ["Every transition is moved up by 1.09 eV, which makes the least direct gap 2.20 eV, as in HSE06. That is also its band gap.", "The transition across r²SCAN+U+rVV10's least direct gap, at the zone-boundary point k = (0.5, 0, −0.5), is forbidden or nearly so: its Kane energy 2|p|²/m is under 0.01 eV. No transition at that point up to 3.0 eV higher has a mean Kane energy of 1 eV.", "The polarisations' onsets lie close together: their spread, from where one reaches 1 per μm to where all do, is 0.05 eV.", "Up to 9 eV, the mean ε₂, smoothed by 0.1 eV, has 5 peaks, of which the lowest in energy and the most prominent are 0.67 at 2.4 eV, 5.4 at 2.9 eV, 3.1 at 4.1 eV and 4.2 at 5.5 eV.", "The mean index rises by 0.2699 from 656 to 486 nm, for an Abbe number of 5.1, which doesn't count, since the crystal absorbs at or near those wavelengths.", "Sunlight (AM1.5G) offers 10.6 mA/cm² above the band gap of 2.20 eV, of which a film 500 nm thick on a mirror, with no reflection at its front, absorbs 8.4. With only the radiative loss of a perfect absorber with that gap, a film's efficiency would be 14.7%."]}, "run_times": {"this_property": ["HSE06 single point with band energies (8 atoms, 48 k-points, bands at 7 k-points, spin-polarised): 43 s on 16 vCPUs (Intel Xeon).", "r²SCAN+U+rVV10 single point with independent-particle optics (8 atoms, 240 k-points, 120-point k-mesh for the optics, 81 bands, k·p interpolation between the k-points, spin-polarised): 79 s on 16 vCPUs (Intel Xeon).", "r²SCAN+U+rVV10 single point with independent-particle optics (8 atoms, 240 k-points, 1 k-point for the optics, 23 empty bands, spin-polarised): 53 s on 16 vCPUs (Intel Xeon).", "Together these used 47 vCPU-minutes."]}}